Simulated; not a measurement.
{"formula": "Ra2PoO5", "space_group": "C2/c", "property": "electric field gradients and quadrupole couplings", "method": {"name": "r²SCAN", "program": "dft", "known_error": "In our tests on 74 crystals, 83 quadrupole couplings of various elements lay typically 10% from the measured ones, and within 25% four times in five, though small ones can be far off."}, "notes": ["The gradients are for atoms at rest. Vzz is the tensor's principal value of largest size. A coupling is the size of eQVzz/h, for the isotope's tabulated quadrupole moment Q (Stone, IAEA, INDC(NDS)-0833, 2021). A site's number counts its element's sites in the structure's order.", "Spin–orbit coupling is left out, which can move the gradients at and beside Po. In our tests it moved some heavy elements' by next to nothing, and Bi's in Bi₂Se₃ by over half.", "We haven't compared a gradient at Ra and Po with measurement, so the known error doesn't cover it.", "The remaining notes are on the crystal's structure and ground state.", "Nearly all the compounds of Po and Ra from which the hull is built are copies of like elements' compounds, so a missing competing phase is likelier than usual."], "caution": "Some of these results are doubtful; see the notes after them.", "values": {"sites": {"Ra": {"Vzz_1e21_V_per_m2": 26.5, "asymmetry": 0.91}, "Po": {"Vzz_1e21_V_per_m2": 44.9, "asymmetry": 0.12}, "O1": {"Vzz_1e21_V_per_m2": 10.9, "asymmetry": 0.66, "Vzz_axis": "along c", "isotope": "17O", "quadrupole_coupling_size_MHz": 6.72, "highest_NQR_line_MHz": 1.88}, "O2": {"Vzz_1e21_V_per_m2": 13.9, "asymmetry": 0.09, "Vzz_axis": "towards a neighbouring Po", "isotope": "17O", "quadrupole_coupling_size_MHz": 8.62, "highest_NQR_line_MHz": 2.58}, "O3": {"Vzz_1e21_V_per_m2": 13.0, "asymmetry": 0.11, "Vzz_axis": "towards a neighbouring Po", "isotope": "17O", "quadrupole_coupling_size_MHz": 8.02, "highest_NQR_line_MHz": 2.4}}}, "structure": {"cell": {"a": 13.576, "b": 6.354, "c": 8.034, "beta": 123.58}, "sites": [["Ra", "8f", 0.1627, 0.4953, 0.4823], ["Po", "4a", 0, 0, 0], ["O", "4e", 0, 0.8665, 0.25], ["O", "8f", 0.0551, 0.286, 0.127], ["O", "8f", 0.1701, 0.0974, 0.6273]], "relaxed_in": "r²SCAN", "starting_structure": "a guess, made by putting other elements into another crystal's structure, with its cell estimated from like compounds, by learned potentials and a fit to DFT's volumes"}, "ground_state": {"method": "r²SCAN", "program": "dft", "energy_above_hull_meV_per_atom": 15, "magnetic_order": "none"}, "notes_on_the_results": {"notes": ["By Löwdin's projections, O1's p orbital along the axis of Vzz holds 1.48 electrons, and the two across it 1.77 each on average; O2's p orbital along the axis of Vzz holds 1.42 electrons, and the two across it 1.79 each on average; O3's p orbital along the axis of Vzz holds 1.43 electrons, and the two across it 1.78 each on average. These counts move charge from anions to cations, so they compare only between sites with like neighbours, and to about 0.03 electron. In our tests such counts followed large changes of a gradient, but not always those of about 10%.", "Where the asymmetry is near 1, Vzz's sign and axis say little.", "The remaining notes are on the crystal's structure and ground state.", "Spin–orbit coupling narrows the gap in r²SCAN little, if at all. In our tests on such compounds of Pb, Bi or Po, that gap was typically 20 to 30% narrower than HSE06's, which may itself be too wide."]}, "run_times": {"this_property": ["r²SCAN single point with electric field gradients (16 atoms, 144 k-points): 15 s on 16 vCPUs (Intel Xeon).", "r²SCAN single point (16 atoms, 144 k-points): 19 s on 16 vCPUs (Intel Xeon).", "Together these used 9.1 vCPU-minutes."]}}